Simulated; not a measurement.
{"reaction": "RuF4 → RuF3 + F", "what": "Loss of F from ruthenium tetrafluoride as a radical, in the gas", "about": "Each species is calculated as one uncharged molecule in vacuum, in its lowest form found, whatever its form in a real solid, liquid or vapour. Molecules are chosen to fill series, and some have never been made.", "series": ["Loss of F from MF4 as a radical, in the gas", "Loss of X from RuX4 as a radical, in the gas", "Loss of F from RuFₙ as a radical, in the gas"], "method": {"program": "The DFT code, in Gaussian basis sets, with all electrons and scalar relativity (X2C).", "structures": "Shapes, conformers and spins were searched with the learned potential OrbMol-v2. The lowest few of each spin were then relaxed in PBE0-D3(BJ), which also gave the harmonic vibrations. That used x2c-TZVPPall on C and H, and the energies' basis on other atoms.", "energies": "Single points on those structures, each with a search for lower electronic states, in x2c-TZVPPall (quadruple zeta from K on) with added diffuse functions, and with no counterpoise correction. Open shells are unrestricted, and so is a singlet where that lowers it. Each species has the spin that is lowest in ωB97M-V, which is the main method. ωB97M(2) is a double hybrid. Its second-order term can fail badly for a partly filled d shell, above all in the first row.", "CCSD(T)": "On restricted Hartree–Fock orbitals, in x2c-TZVPPall, plus MP2's change on going to x2c-QZVPPall with added diffuse functions. Hf to Hg instead have cc-pwCVTZ-PP and cc-pwCVQZ-PP, with core potentials. The valence is correlated, with any shells just under it, and the rest is frozen. It isn't extrapolated to a complete basis.", "thermal_terms": "An ideal gas at 1 bar, of rigid rotors with PBE0-D3(BJ)'s unscaled harmonic vibrations. The entropy of modes under about 100 cm⁻¹ is damped by Grimme's formula. Only one conformer counts, so entropies and free energies of floppy molecules are rough. All the methods share these terms, and the spin–orbit shift.", "charges_and_bond_orders": "Intrinsic charges and spin populations come from the DFT code's own form of intrinsic atomic orbitals, and bond orders are Wiberg–Mayer indices in similar orbitals.", "spin_orbit_coupling": "Its shift is that of self-consistent two-component PBE0, in a triple-zeta basis with spin–orbit core potentials on heavy atoms. A light degenerate radical has its first-order lowering instead, and a free F, Cl or Br atom has its hydride's shift plus that lowering (an atom's from the DFT code's built-in PBE atom)."}, "check_against_measurements": "This reaction counts as unchecked, as the check had too few cases like it. On 30 measured transition metals' bond enthalpies (nearly all to F, Cl or methyl, and none of them to Zr or Hf), ωB97M-V is off by a mean of 18 kJ/mol (4.8%), and passes the marks that were set beforehand.", "check_of_the_search": "Of 139 random reactions that were searched again, with 2.5 times the effort and other random starts, 0 of 263 species and 2 of 32 saddles came out over 4 kJ/mol lower. The largest fall in a barrier was 41 kJ/mol (13%). The reaction enthalpies moved by a mean of 0.1 kJ/mol (0.04%). That leaves out 1 whose repeat hadn't ended.", "products_less_reactants": {"enthalpy_at_298_K_kJ_per_mol": {"ωB97M-V": 323.5, "PBE0-D3(BJ)": 341.7, "r²SCAN-D4": 388.4, "ωB97M(2)": 336.3, "CCSD(T)": 338.4}, "agreement": "The 5 values agree on its sign. They span 65 kJ/mol, or 20% of ωB97M-V's.", "its_parts_kJ_per_mol": {"ωB97M-V electronic energy": 329.6, "spin–orbit shift": -2.2, "PBE0-D3(BJ) zero-point energy": -7.5, "heating to 298 K": 3.6}, "PBE0-D3(BJ)_entropy_at_298_K_J_per_mol_K": 141, "ωB97M-V_Gibbs_energy_at_1_bar_kJ_per_mol": {"298 K": 282, "500 K": 252, "700 K": 223}, "D3(BJ)_dispersion's_part_of_PBE0's_value_kJ_per_mol": 2.0}, "the_broken_bond_in_PBE0-D3(BJ)": {"ligand": "F", "distances_Å": {"Ru–F": 1.836}, "bond_order": 0.72, "relaxed_force_constant_N_per_m": 455, "ligand's_intrinsic_charge_e": -0.49, "ligand's_Bader_charge_e": -0.56, "electronic_energy_to_part_the_unrelaxed_fragments_kJ_per_mol": 365, "their_relaxation_afterwards_kJ_per_mol": {"the rest": -16, "the ligand": 0}}, "ceilings_on_the_rate": {"method": "A rough ceiling, as no path was searched: the equilibrium constant, times the rate at which the two products would rejoin if every collision of hard spheres 5 Å across did so, and at most kT/h. A barrier to rejoining, a change of spin or the need to line up makes the real rate lower, perhaps by powers of ten. It's the forward rate alone, in the high-pressure limit, so a small molecule at a reactor's pressure can be far slower, and a surface far faster. The rates aren't checked against measurements, and an error of 10 kJ/mol changes one 8-fold at 300 °C. The methods share their entropies, whose error can be tenfold too, and isn't in the spread.", "200 °C": {"log10_of_the_rate_per_s": {"ωB97M-V": -18.3, "PBE0-D3(BJ)": -20.3, "r²SCAN-D4": -25.5, "ωB97M(2)": -19.7, "CCSD(T)": -20.0}, "spread_across_methods_in_powers_of_ten": 7.2, "in_ωB97M-V": {"set_by": "the products' parting", "ΔH_kJ_per_mol": 324, "log10_of_the_prefactor_of_exp(−ΔH/RT)_per_s": 17.5}}, "300 °C": {"log10_of_the_rate_per_s": {"ωB97M-V": -12.1, "PBE0-D3(BJ)": -13.7, "r²SCAN-D4": -18.0, "ωB97M(2)": -13.2, "CCSD(T)": -13.4}, "spread_across_methods_in_powers_of_ten": 5.9, "in_ωB97M-V": {"set_by": "the products' parting", "ΔH_kJ_per_mol": 324, "log10_of_the_prefactor_of_exp(−ΔH/RT)_per_s": 17.5}}, "400 °C": {"log10_of_the_rate_per_s": {"ωB97M-V": -7.7, "PBE0-D3(BJ)": -9.1, "r²SCAN-D4": -12.7, "ωB97M(2)": -8.7, "CCSD(T)": -8.9}, "spread_across_methods_in_powers_of_ten": 5.0, "in_ωB97M-V": {"set_by": "the products' parting", "ΔH_kJ_per_mol": 324, "log10_of_the_prefactor_of_exp(−ΔH/RT)_per_s": 17.4}}}, "species": [{"species": "RuF4", "name": "ruthenium tetrafluoride", "formula": "F4Ru", "spin": "quintet", "⟨S²⟩_in_ωB97M-V": 6.011, "spins_tried": ["singlet", "triplet", "quintet"], "electronic_energies_of_other_low_spins_over_this_one_kJ_per_mol": {"triplet": {"ωB97M-V": 44.4, "PBE0-D3(BJ)": 62.2, "r²SCAN-D4": 68.3, "ωB97M(2)": 46.6}, "singlet": {"ωB97M-V": 39.6, "PBE0-D3(BJ)": 74.9, "r²SCAN-D4": 96.7, "ωB97M(2)": 38.8}}, "starts_relaxed": {"by the learned potential": 54, "by DFT, until clearly higher": 16}, "in_PBE0-D3(BJ)": {"bonds_to_the_centre": [{"ligand": "F", "count": 4, "distances_Å": {"Ru–F": 1.836}, "bond_order": 0.72, "relaxed_force_constant_N_per_m": 455, "ligand's_intrinsic_charge_e": -0.49}], "angles_degrees": {"F–Ru–F": [90, 171]}, "centre's_charge_e": {"intrinsic": 1.95, "Bader": 2.22}, "centre's_intrinsic_spin_population": 3.18, "dipole_moment_D": 0.0, "highest_filled_level_eV": -10.08, "orbital_gap_eV": 3.99, "zero_point_energy_kJ_per_mol": 22.6, "entropy_at_298_K_J_per_mol_K": 339, "strongest_harmonic_infrared_bands_[cm⁻¹,km/mol]": [[180, 36], [250, 16], [632, 3], [727, 530]], "atoms_Å": "Ru 0.000 0.000 0.000; F -1.277 0.971 -0.893; F -0.269 1.010 1.509; F 1.470 -0.783 0.772; F 0.077 -1.198 -1.389"}}, {"species": "RuF3", "name": "ruthenium trifluoride", "formula": "F3Ru", "spin": "quartet", "⟨S²⟩_in_ωB97M-V": 3.758, "spins_tried": ["doublet", "quartet", "sextet"], "electronic_energies_of_other_low_spins_over_this_one_kJ_per_mol": {"doublet": {"ωB97M-V": 34.8, "PBE0-D3(BJ)": 48.3, "r²SCAN-D4": 55.3, "ωB97M(2)": 33.1}}, "starts_relaxed": {"by the learned potential": 54, "by DFT, until clearly higher": 15}, "in_PBE0-D3(BJ)": {"bonds_to_the_centre": [{"ligand": "F", "count": 1, "distances_Å": {"Ru–F": 1.857}, "bond_order": 0.76, "relaxed_force_constant_N_per_m": 408, "ligand's_intrinsic_charge_e": -0.5}, {"ligand": "F", "count": 2, "distances_Å": {"Ru–F": 1.842}, "bond_order": 0.71, "relaxed_force_constant_N_per_m": 435, "ligand's_intrinsic_charge_e": -0.53}], "angles_degrees": {"F–Ru–F": [98, 163]}, "centre's_charge_e": {"intrinsic": 1.57, "Bader": 1.77}, "centre's_intrinsic_spin_population": 2.6, "dipole_moment_D": 2.51, "highest_filled_level_eV": -8.29, "orbital_gap_eV": 3.76, "zero_point_energy_kJ_per_mol": 15.0, "entropy_at_298_K_J_per_mol_K": 321, "strongest_harmonic_infrared_bands_[cm⁻¹,km/mol]": [[144, 18], [194, 13], [645, 77], [678, 16], [700, 289]], "atoms_Å": "Ru 0.000 0.000 0.000; F 0.386 1.091 -1.453; F 1.616 0.137 0.873; F -1.727 -0.450 -0.456"}}, {"species": "F", "name": "fluorine atom", "formula": "F", "smiles": "[F]", "spin": "doublet", "⟨S²⟩_in_ωB97M-V": 0.752}], "run_times": ["search over shapes, conformers and spins, with the learned potential OrbMol-v2, 2 runs (4 to 5 atoms): 21 to 39 s each on 4 vCPUs (AMD EPYC, Intel Xeon).", "PBE0-D3(BJ) relaxations and vibrations, in the DFT code, 3 runs (1 to 5 atoms): 4 to 2,117 s each on 4 vCPUs (AMD EPYC).", "single points in four functionals, with PBE0's charges and bond orders, in the DFT code, 6 runs (1 to 5 atoms): 3 to 209 s each on 4 vCPUs (AMD EPYC).", "PBE0 single points without and with spin–orbit coupling, in the DFT code, 3 runs (2 to 5 atoms): 3 to 35 s each on 4 vCPUs (AMD EPYC).", "CCSD(T) in a triple-zeta basis, and MP2 in a quadruple-zeta one, in the DFT code, 2 runs (4 to 5 atoms): 135 to 167 s each on 8 vCPUs (AMD EPYC).", "CCSD(T) in a triple-zeta basis, and MP2 in a quadruple-zeta one, in the DFT code (1 atoms): 4 s on 4 vCPUs (AMD EPYC).", "PBE0-D3(BJ) single points of the two unrelaxed fragments, in the DFT code (4 atoms): 10 s on 4 vCPUs (AMD EPYC)."]}